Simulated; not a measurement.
{"formula": "CaZnNiF6", "space_group": "P4_2nm", "property": "electric field gradients and quadrupole couplings", "method": {"name": "r²SCAN+U (U = 2.4 eV on Ni)", "program": "our DFT code", "known_error": "In our tests on 74 crystals, none a known magnet or with a U, 83 quadrupole couplings lay typically 10% from the measured ones, but small ones can be far off, and in four salts with nearly degenerate d orbitals Fe's Mössbauer splittings were mostly 1.6 to 3 times too large."}, "notes": ["The gradients are for atoms at rest. Vzz is the tensor's principal value of largest size. A coupling is the size of eQVzz/h, for the isotope's tabulated quadrupole moment Q (Stone, IAEA, INDC(NDS)-0833, 2021). A site's number counts its element's sites in the structure's order.", "The gradient at Ni is less sure than the known error says. In our repeats of gradients over 0.3 × 10²¹ V/m² that passed our other checks, our DFT code's and VASP's sizes differed by over a quarter at 17 of 48 sites of Ni and 12 of 44 of Ir, against 4% of all others.", "The gradients are those of the magnetic state, whose order, uneven filling of the orbitals or slight distortion can give a site a gradient or an asymmetry that the structure's symmetry forbids. Where it makes a site's atoms differ, the largest is given. An NQR line leaves out the hyperfine field of that order, which would split it.", "The remaining notes are on the crystal's structure and ground state.", "In our tests on five chlorides and bromides, the gap in r²SCAN with a U was up to 1.5 eV too narrow. We have tested no fluoride, whose gap may be several eV too narrow.", "r²SCAN+U can choose the wrong magnetic order, or give one to a crystal that really has none."], "caution": "Some of these results are doubtful; see the notes after them.", "values": {"sites": {"Ca": {"Vzz_1e21_V_per_m2": 2.33, "asymmetry": 0.04, "isotope": "43Ca", "quadrupole_coupling_size_MHz": 2.3, "highest_NQR_line_MHz": 0.493}, "Zn": {"Vzz_1e21_V_per_m2": 1.67, "asymmetry": 0.1, "Vzz_axis": "at right angles to c", "isotope": "67Zn", "quadrupole_coupling_size_MHz": 4.92, "highest_NQR_line_MHz": 1.47}, "Ni": {"Vzz_1e21_V_per_m2": -0.76, "asymmetry": 0.43, "isotope": "61Ni", "quadrupole_coupling_size_MHz": 2.97, "highest_NQR_line_MHz": 1.53}, "F1": {"Vzz_1e21_V_per_m2": 5.66, "asymmetry": 0.95}, "F2": {"Vzz_1e21_V_per_m2": 8.55, "asymmetry": 0.6}, "F3": {"Vzz_1e21_V_per_m2": 8.55, "asymmetry": 0.62}}}, "structure": {"cell": {"a": 4.864, "c": 9.665}, "sites": [["Ca", "2a", 0, 0, 0], ["Zn", "2a", 0, 0, 0.3324], ["Ni", "2a", 0, 0, 0.6677], ["F", "4c", 0.1794, 0.1794, 0.5018], ["F", "4c", 0.205, 0.205, 0.8188], ["F", "4c", 0.2072, 0.2072, 0.1799]], "relaxed_in": "r²SCAN+U (U = 2.4 eV on Ni)", "starting_structure": "a calculated one from the Alexandria database"}, "ground_state": {"method": "r²SCAN+U", "program": "our DFT code", "energy_above_hull_meV_per_atom": 45, "magnetic_order": "antiferromagnetic", "kind_of_order_is_decided_in_this_method": false}, "notes_on_the_results": {"notes": ["Among the atoms of Zn, Vzz lies along 2 different directions.", "Where the asymmetry is near 1, Vzz's sign and axis say little.", "The remaining notes are on the crystal's structure and ground state.", "The magnetic order is undecided, since the lowest states are too close to rank with confidence.", "The gap depends on the order: in r²SCAN+U and on the same k-points, another state, with a net moment of 2.0 μB per formula unit, has a gap that is 0.20 eV narrower."]}, "run_times": {"this_property": ["Our DFT code, r²SCAN+U single point with electric field gradients (36 atoms, 96 k-points, spin-polarised): 70 s on 16 vCPUs (AMD EPYC)."]}}